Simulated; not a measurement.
{"formula": "ScInSnF6", "space_group": "P3m1", "property": "band gap under pressure", "method": {"name": "r²SCAN+rVV10, from cells of slightly less and more volume with the shape and atoms relaxed, at 0 K", "program": "dft", "known_error": "In our tests of r²SCAN on nine mostly stiff crystals without moments, the gap's dE/d ln V was on average 1.0 eV from the measured one and its dE/dP 7 meV per GPa, though a soft crystal's error per GPa can be many times that."}, "notes": ["Its molecules, chains or layers are only weakly bound to one another, so the modulus, and any slope per GPa, is rough.", "The slopes leave out spin–orbit coupling, which can change them.", "The remaining notes are on the crystal's structure and ground state.", "The gap of a halide in r²SCAN+rVV10 is typically 25 to 35% too narrow, by our tests.", "With spin–orbit coupling a gap in r²SCAN+rVV10 is usually too narrow, so it needn't be nearer the real one than the gap without."], "structure": {"cell": {"a": 5.982, "c": 4.807}, "sites": [["Sc", "1a", 0, 0, 0], ["In", "1b", "1/3", "2/3", 0.4443], ["Sn", "1c", "2/3", "1/3", 0.9313], ["F", "3d", 0.1602, 0.8398, 0.7777], ["F", "3d", 0.8257, 0.1743, 0.2154]], "relaxed_in": "r²SCAN+rVV10", "starting_structure": "a calculated one from the Alexandria database"}, "values": {"gap_slope_with_pressure_meV_per_GPa": -222, "gap_slope_with_log_volume_eV": 3.75, "least_direct_gap_slope_with_log_volume_eV": 2.51, "hydrostatic_bulk_modulus_GPa": 16.9}, "ground_state": {"method": "r²SCAN+rVV10", "program": "dft", "energy_above_hull_meV_per_atom": 104, "band_gap_eV": 3.44, "band_gap_with_spin_orbit_eV": 3.34, "magnetic_order": "none"}, "notes_on_the_results": {"notes": ["With 2% less and more volume (steps of 0.02 in ln V), and the shape and atoms relaxed, the pressure changes by +0.37 and −0.30 GPa, which is a bulk modulus of 16.9 GPa. Each 1% of volume changes a by 0.08% and c by 0.85%.", "The r²SCAN+rVV10 gap changes by −76 meV when squeezed and by +74 meV when stretched, so dE/d ln V is 3.75 eV and dE/dP is −222.1 meV per GPa.", "The least direct gap changes by −50 meV when squeezed and by +50 meV when stretched, so its dE/d ln V is 2.51 eV and its dE/dP is −148.8 meV per GPa.", "The remaining notes are on the crystal's structure and ground state.", "The crystal's relaxation began in space group P3 with 9 atoms in the primitive cell, and ended within 0.03 Å of the higher symmetry of space group P3m1."]}, "run_times": {"this_property": ["r²SCAN+rVV10 relaxation in a fixed cell, 5 runs (9 atoms, 324 k-points): from 10 s (1 step) to 16 s (5 steps) on 16 vCPUs (AMD EPYC), summing to 66 s.", "r²SCAN+rVV10 single point with band energies, 3 runs (9 atoms, 80 k-points, bands at 53 k-points): 11 to 12 s each on 4 vCPUs (AMD EPYC), summing to 35 s.", "Together these used 20 vCPU-minutes."]}}